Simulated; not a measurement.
{"fragment": "Mo(PF3)3", "formula": "MoP3F9", "face": "β-Mo₂N(001)", "about": "Part of a network of reactions for the thermal atomic layer deposition of Mo2N on itself. The slab was cut from the crystal at rev-vdW-DF2's lattice (a = 4.244, c = 7.987 Å), and is 10.3 Å thick, with its lowest 67% of atoms held and Mo and N outermost. In rev-vdW-DF2 it had the lowest surface energy of 12 endings with the film's own formula, of 8 low-index faces that aren't polar, each in its smallest cell. In rev-vdW-DF2's tests of this slab with Cl, CO and an adatom, a finer k-mesh than the energies' moved an energy of adsorption by up to 0.03 eV (1.3%), a wider cell (where the site was the same) by 0.01 eV (0.4%), and more held layers by 0.01 eV (0.6%), where the percentages are of those energies' mean size. In rev-vdW-DF2 3.5% of the bulk crystal's phonon modes are imaginary, down to 125i cm⁻¹, so it may distort, though this slab didn't. By that functional's static energies this ending would take up more N wherever the film is stable, so a lone fragment here binds to a face that would probably be partly covered. Vibrations are taken on a rigid slab, so by the reduced mass the stretch of a bond to one of its N, other than H's, can be a quarter or more too low. The film is taken to be this form of the crystal, though it may grow in another, or be amorphous.", "method": "Plane-wave PAW DFT. rev-vdW-DF2 made the structures and vibrations, from starts that learned potentials proposed, and r²SCAN+rVV10, optB88-vdW and RPBE are single points on those structures. optB88-vdW is close kin to rev-vdW-DF2, so their agreement shows little, and RPBE has no dispersion, so it binds large fragments too weakly. A star marks what is adsorbed. Each fragment is alone in its cell on a clean face, where a film that grows is crowded and rough. Energies are electronic, with no zero-point energy unless they say so. The slab is Mo108N54, with its lowest 108 atoms held, in a cell of 1.62 nm² by 27.5 Å, with a dipole correction. Its k-mesh is 2×2 shifted for structures and 2×2 shifted for energies, which are extrapolated from a Gaussian smearing of 0.2 eV. Each energy had a search for lower electronic states. rev-vdW-DF2's also tested for a magnet, and the other methods have spin only where it found one. Free molecules and solids were relaxed in rev-vdW-DF2 too, in cells and meshes of their own, and each method has one cutoff for them and the slab. Atoms count as bonded within 1.22 times the sum of their covalent radii plus 0.1 Å, and hollows of different stacking aren't told apart. Wavenumbers are with the slab held still, so by the reduced mass the stretch of a bond to one of its atoms is too low, by up to about half where that atom is much the lighter.", "search": "The learned potential PET-MAD relaxed 112 starts, which were made by docking it at random sites. It then tried 96 changes to the lowest. Another learned potential relaxed 144 more starts. DFT relaxed 4 of the proposed structures.", "known_errors": ["Against 9 binding energies of H, O and small molecules on Ru, Rh and Ir, derived from measurements, the mean absolute error was 0.33 eV (29% of the mean size) in rev-vdW-DF2, 0.49 (43%) in r²SCAN+rVV10, 0.33 (29%) in optB88-vdW and 0.29 (25%) in RPBE. In rev-vdW-DF2, all of them were too strong. RPBE's error is mostly that of NH₃ and two alkanes, which it binds too weakly or not at all. In rev-vdW-DF2, 7 differences between them of over 0.2 eV (0.61 on average) were 25% off, and 100% had the right sign. So rev-vdW-DF2 missed our pass mark (0.2 eV and 25%, with differences under 50% off and 85% right in sign). Trends between faces are barely tested. No measured case had a halogen, a precursor or a large ligand, or was on Mo or a compound.", "In all 26 whole reactions that were checked against tabulated enthalpies (of metal halides, carbonyls and RuO₄), all four methods put the way from the gaseous precursor to the film too far uphill, by a mean 1.6 to 1.9 eV a molecule (47% to 57% of the mean size). Their spread doesn't show this error, and how it's shared among the steps is unknown.", "A random 75 early fragments were searched again, about three times as hard and from another seed. In rev-vdW-DF2 that found a state over 0.1 eV lower (3% of a mean formation energy) in 6 of them, by at most 0.8 eV. The larger ones among them had had about 50 to 65 starts on PET-MAD, where later ones have 112."], "first_starts_that_became_something_else_on_PET-MAD": {"Mo(PF2)(PF3)2* + F*": 15, "Mo(PF2)2(PF3)* + 2 F*": 9, "Mo(PF)(PF3)2* + 2 F*": 5, "Mo(PF2)(PF)F(PF3)* + 2 F*": 4, "others": 38}, "formation_energy_eV": {"reaction": "Mo(solid) + 9 HF(g) + 3 PH3(g) → Mo(PF3)3* + 9 H2(g)", "rev-vdW-DF2": -7.14, "r²SCAN+rVV10": -8.15, "optB88-vdW": -7.74, "RPBE": -4.31, "range": "3.84 eV, 56% of their mean size (1.01 eV without RPBE)", "signs": "agree"}, "in_rev-vdW-DF2": {"bonded": "Mo to 4 Mo and 1 N; P to 1 Mo; F to 1 Mo", "bonds_to_the_slab_Å": {"Mo1–N(s)": [2.07], "Mo1–Mo(s)": [2.69, 2.89, 3.04, 3.34], "P7–Mo(s)": [3.1], "F8–Mo(s)": [2.36]}, "own_bonds_Å": {"Mo1–P3": 2.33, "F2–P3": 1.6, "P3–F4": 1.59, "P3–F5": 1.6, "Mo1–P7": 2.27, "F6–P7": 1.59, "P7–F8": 1.72, "P7–F9": 1.6, "Mo1–P11": 2.31, "F10–P11": 1.61, "P11–F12": 1.59, "P11–F13": 1.6}, "bader_charge_e": -0.58, "bader_charges_e": {"Mo1": 0.51, "F2": -0.81, "P3": 2.12, "F4": -0.79, "F5": -0.81, "F6": -0.79, "P7": 1.92, "F8": -0.8, "F9": -0.81, "F10": -0.82, "P11": 2.1, "F12": -0.79, "F13": -0.81}, "work_function_eV": {"clean": 4.16, "with_it": 5.12}, "d_band_centre_of_the_bonded_atoms_when_clean_eV": -0.32, "largest_move_of_a_slab_atom_Å": 0.28, "wavenumbers_cm-1": "18 23 33 35 44 53 56 71 76 94 111 145 179 184 189 195 203 214 284 290 317 333 336 350 357 361 368 455 481 487 495 734 755 758 766 772 778 783 833", "poses_and_their_eV_above_it_on_the_structures_mesh": [["Mo to 4 Mo and 1 N; P to 1 Mo; F to 1 Mo", 0.0], ["Mo to 4 Mo and 1 N; F to 1 Mo; P to 1 Mo", 0.0]], "structure_Å": "Mo1 0.00 0.00 1.71; F2 3.00 0.99 3.08; P3 1.41 1.17 3.15; F4 1.30 1.00 4.72; F5 1.41 2.76 3.14; F6 1.28 -2.10 4.08; P7 0.66 -1.98 2.62; F8 1.92 -2.98 2.00; F9 -0.34 -3.22 2.78; F10 -3.01 -1.07 2.84; P11 -1.85 0.01 3.09; F12 -1.72 -0.27 4.65; F13 -2.82 1.28 3.24; Mo(s) 0.10 -1.65 -0.42; Mo(s) 0.10 2.62 -0.35; N(s) 0.11 0.55 -0.28; Mo(s) 2.28 0.53 -0.23; Mo(s) -2.09 0.51 -0.21; Mo(s) 2.21 -3.68 -0.24"}, "run_times": ["a search for a fragment's poses with the learned potential PET-MAD (175 atoms): 2,232 s on 16 vCPUs (AMD EPYC).", "relaxations with a learned potential, and not DFT (175 atoms): 47 s on one shared H100.", "rev-vdW-DF2 relaxation of a slab, 5 runs (162 to 175 atoms): 446 to 1,406 s each on 16 vCPUs (AMD EPYC, Intel Xeon).", "rev-vdW-DF2 single point on a slab, with a search for lower electronic states, 3 runs (162 to 175 atoms): 73 to 807 s each on 16 vCPUs (AMD EPYC, Intel Xeon).", "r²SCAN+rVV10 single point on a slab, with a search for lower electronic states, 2 runs (162 to 175 atoms): 229 to 470 s each on 16 vCPUs (AMD EPYC, Intel Xeon).", "optB88-vdW single point on a slab, with a search for lower electronic states, 2 runs (162 to 175 atoms): 88 to 111 s each on 16 vCPUs (AMD EPYC, Intel Xeon).", "RPBE single point on a slab, with a search for lower electronic states, 2 runs (162 to 175 atoms): 68 to 116 s each on 16 vCPUs (AMD EPYC, Intel Xeon).", "rev-vdW-DF2 force constants of an adsorbate by finite differences in the DFT code, 3 runs (175 atoms): 1,523 to 1,618 s each on 16 vCPUs (AMD EPYC, Intel Xeon)."]}